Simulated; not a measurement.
{"series": "N at the O vacancy of amorphous Al₂O₃ in a stack of amorphous Al₂O₃ on amorphous InGaZn₄O₇, by its depth at interface 1, amorphous InGaZn₄O₇ under amorphous Al₂O₃", "what_changes": "its depth, and with it the local bonds and strain, which differ from site to site", "about": "These values are gathered from the members' own records, and the series may have further members that aren't given here. A pair of members is compared in the methods that have both. The methods disagree on it if two put it in opposite orders, each by more than any stated margin, and it's otherwise too close to tell if one is within that margin. Signs are counted likewise. A percentage is null where the mean size is within the margin. Agreement between methods doesn't show that they're right.", "quantities": [{"quantity": "the binding energy against the free atoms or radicals, in eV, with the Fermi level at mid-gap in amorphous InGaZn₄O₇", "methods_and_checks": ["Plane-wave PAW DFT, with waves that fade out about a cutoff of 510 eV and end at 561, the one k-point (¼, ¼, ¼) and 0.01 eV of Gaussian smearing. The meta-GGA r²SCAN and the screened hybrid HSE06 each relaxed all the atoms, at a fixed lattice. The learned potential PET-MAD proposed the forms. Each defect is in its lowest held charge, and a group such as OH is whole unless a note says otherwise. A layer's band edges are calculated apart, in the same functional on a k-mesh, and lined up by the potential at its inner atoms. They are the bulk material's, and lack a thin layer's confinement, though a monolayer's are those of the lone sheet. A crystal's have r²SCAN's shift from spin–orbit coupling, which nothing else has, and a glass's lie in the tails of its bands. Against 10 measured activation energies of H₂'s reaction with dangling bonds and of the H's loss, with zero-point terms, HSE06 was 0.35 eV off on average (16% of their size). That missed our marks, but beat predicting no change between like cases. The others' mean misses were: HISS 0.36 eV (17%), r²SCAN 0.39 eV (18%). At the Si and Ge of a channel, its barriers counted from H₂ in the gas were on average 0.33 eV too low (21%), and its energies to free an H atom 0.48 eV too high (18%). Some of the measured barriers count from H₂ dissolved in the oxide, which could move that first error by 0.1 eV (6%) either way. Those are all in Si, SiGe, SiC or SiO₂, and no other material's, passivant's or step's energy was checked. r²SCAN's anharmonic X–H stretches were on average 2.6% from 12 measured ones, some of them on free surfaces. That failed our check, as it did no better between like cases than predicting no change. Against 10 measured levels of dangling bonds at Si and SiC under SiO₂, HSE06 was 0.58 eV off on average (28% of the gap). That failed our check, as it did no better between like cases than predicting no change. On Si its +1/0 levels were on average 0.31 eV too low (28%), and its 0/−1 levels 0.13 eV too high (12%). On SiC those of a C adatom over a second-layer C, which may not be the measured centre, were 2.01 eV too high (62%). Against 46 measured levels of main-group defects in bulk crystals, placed in the middle of such stacks' channels, HSE06 gave a value for 43, and was 0.13 eV off on average (7% of the gap). That missed our marks, but beat predicting no change between like cases. Against 24 measured levels of transition metals placed likewise, HSE06 was 0.18 eV off on average (13% of the gap). That passed our check. Against 9 measured levels in insulators, which are less surely assigned, HSE06 gave a value for 7, and was 0.54 eV off on average (8% of the insulator's calculated gap), mostly too low. That missed our marks, but beat predicting no change between like cases. Against 36 measured valence offsets at insulators, HSE06 was 0.73 eV off on average (36% of their size), mostly too low. That missed our marks, but beat predicting no change between like cases. HSE06's isotropic hyperfine couplings were a median of 22% from 9 measured ones. That missed our marks, but beat predicting no change between like cases."], "members": [{"member": "at a depth of 0.1 Å (O255, which was bonded to two Al and two Zn)", "note": "At mid-gap HSE06 has the charge +2 when bare, and +2 with the passivant. Bare: In r²SCAN charge +2 lies 1.39 eV lower, by its relaxation alone, once the defect has moved to a site nearby, which isn't counted here. With the passivant: In HSE06 the search found a lower electronic state for charge +3, whose energy is given without a relaxation of its own. With the passivant: In r²SCAN the search found a lower electronic state for charge +3, whose energy is given without a relaxation of its own. With the passivant: In HSE06 these atoms have left their sites in the clean stack, by up to 2.1 Å: in charge +5 and +4, N274, Ga4, Zn34 and Al144; in charge +3 and +2, Al144. The energies and levels of such a charge include that rearrangement. With the passivant: In HSE06's charge +5 and +4 the stack has rebonded well beyond the defect, and an atom over 5 Å away has moved by over 1 Å. Its energy and levels include that rearrangement. ", "HSE06": 2.63, "HISS": 2.55, "r²SCAN": 2.76}, {"member": "at a depth of 0.7 Å (O94, which was bonded to two Al and one Zn)", "note": "At mid-gap HSE06 has the charge +2 when bare, and 0 with the passivant. In HSE06's charge +5 the passivant has left the vacancy's neighbours, and bonds only to O257 and O247. The vacancy has itself moved or spread, so that charge's energies and levels include a rearrangement, which the bare defect's may lack. Bare: In HSE06 these atoms have left their sites in the clean stack, by up to 2.1 Å: in charge +2, Zn48 and Al163; in charge +1 and 0, Al163. The energies and levels of such a charge include that rearrangement. Bare: In HSE06's charge +2 the stack has rebonded well beyond the defect, and an atom over 5 Å away has moved by over 1 Å. Its energy and levels include that rearrangement. With the passivant: In HSE06 these atoms have left their sites in the clean stack, by up to 3.9 Å: in charge +5, Al157, Al163, O211, O246, O257 and O269; in charge +4 and +3, Al157, Al163, O211, O246 and O257; in charge +2, Al163, O211, O246 and O257. The energies and levels of such a charge include that rearrangement. With the passivant: In HSE06's charge +5, +4, +3 and +2 the stack has rebonded well beyond the defect, and an atom over 5 Å away has moved by over 1 Å. Its energy and levels include that rearrangement. ", "HSE06": 1.68, "HISS": 1.52, "r²SCAN": 2.54}, {"member": "at a depth of 1.9 Å (O101, which was bonded to four Al)", "note": "At mid-gap HSE06 has the charge +2 when bare, and +4 with the passivant. In HSE06's charge +4 and +2 the passivated vacancy has moved or spread, by the test that the bare one has. Such a charge's energies and levels include that rearrangement. With the passivant: In HSE06 these atoms have left their sites in the clean stack, by up to 3.6 Å: in charge +5, +4, +3 and +2, N274 and O228. The energies and levels of such a charge include that rearrangement. With the passivant: In charge −1 the atoms ended in different forms in HSE06 and r²SCAN, so part of their difference is one of structure. With the passivant: In HSE06's charge +3 the stack has rebonded well beyond the defect, and an atom over 5 Å away has moved by over 1 Å. Its energy and levels include that rearrangement. ", "HSE06": 1.93, "HISS": 1.88}, {"member": "at a depth of 5.2 Å (O250, which was bonded to three Al)", "note": "At mid-gap HSE06 has the charge +2 when bare, and +1 with the passivant. Bare: In r²SCAN charge +2 lies 0.55 eV lower, by its relaxation alone, once the defect has moved to a site nearby, which isn't counted here. Bare: In HSE06 these atoms have left their sites in the clean stack, by up to 1.8 Å: in charge +2, Al160. The energies and levels of such a charge include that rearrangement. With the passivant: In HSE06's charge +3 and +2 the stack has rebonded well beyond the defect, and an atom over 5 Å away has moved by over 1 Å. Its energy and levels include that rearrangement. ", "HSE06": 2.17, "r²SCAN": 2.59}]}, {"quantity": "the energy that passivation takes up, in eV, with atoms exchanged with their elements and the Fermi level at mid-gap in amorphous InGaZn₄O₇", "methods_and_checks": ["Plane-wave PAW DFT, with waves that fade out about a cutoff of 510 eV and end at 561, the one k-point (¼, ¼, ¼) and 0.01 eV of Gaussian smearing. The meta-GGA r²SCAN and the screened hybrid HSE06 each relaxed all the atoms, at a fixed lattice. The learned potential PET-MAD proposed the forms. Each defect is in its lowest held charge, and a group such as OH is whole unless a note says otherwise. A layer's band edges are calculated apart, in the same functional on a k-mesh, and lined up by the potential at its inner atoms. They are the bulk material's, and lack a thin layer's confinement, though a monolayer's are those of the lone sheet. A crystal's have r²SCAN's shift from spin–orbit coupling, which nothing else has, and a glass's lie in the tails of its bands. Against 10 measured activation energies of H₂'s reaction with dangling bonds and of the H's loss, with zero-point terms, HSE06 was 0.35 eV off on average (16% of their size). That missed our marks, but beat predicting no change between like cases. The others' mean misses were: HISS 0.36 eV (17%), r²SCAN 0.39 eV (18%). At the Si and Ge of a channel, its barriers counted from H₂ in the gas were on average 0.33 eV too low (21%), and its energies to free an H atom 0.48 eV too high (18%). Some of the measured barriers count from H₂ dissolved in the oxide, which could move that first error by 0.1 eV (6%) either way. Those are all in Si, SiGe, SiC or SiO₂, and no other material's, passivant's or step's energy was checked. r²SCAN's anharmonic X–H stretches were on average 2.6% from 12 measured ones, some of them on free surfaces. That failed our check, as it did no better between like cases than predicting no change. Against 10 measured levels of dangling bonds at Si and SiC under SiO₂, HSE06 was 0.58 eV off on average (28% of the gap). That failed our check, as it did no better between like cases than predicting no change. On Si its +1/0 levels were on average 0.31 eV too low (28%), and its 0/−1 levels 0.13 eV too high (12%). On SiC those of a C adatom over a second-layer C, which may not be the measured centre, were 2.01 eV too high (62%). Against 46 measured levels of main-group defects in bulk crystals, placed in the middle of such stacks' channels, HSE06 gave a value for 43, and was 0.13 eV off on average (7% of the gap). That missed our marks, but beat predicting no change between like cases. Against 24 measured levels of transition metals placed likewise, HSE06 was 0.18 eV off on average (13% of the gap). That passed our check. Against 9 measured levels in insulators, which are less surely assigned, HSE06 gave a value for 7, and was 0.54 eV off on average (8% of the insulator's calculated gap), mostly too low. That missed our marks, but beat predicting no change between like cases. Against 36 measured valence offsets at insulators, HSE06 was 0.73 eV off on average (36% of their size), mostly too low. That missed our marks, but beat predicting no change between like cases. HSE06's isotropic hyperfine couplings were a median of 22% from 9 measured ones. That missed our marks, but beat predicting no change between like cases."], "members": [{"member": "at a depth of 0.1 Å (O255, which was bonded to two Al and two Zn)", "note": "At mid-gap HSE06 has the charge +2 when bare, and +2 with the passivant. Bare: In r²SCAN charge +2 lies 1.39 eV lower, by its relaxation alone, once the defect has moved to a site nearby, which isn't counted here. With the passivant: In HSE06 the search found a lower electronic state for charge +3, whose energy is given without a relaxation of its own. With the passivant: In r²SCAN the search found a lower electronic state for charge +3, whose energy is given without a relaxation of its own. With the passivant: In HSE06 these atoms have left their sites in the clean stack, by up to 2.1 Å: in charge +5 and +4, N274, Ga4, Zn34 and Al144; in charge +3 and +2, Al144. The energies and levels of such a charge include that rearrangement. With the passivant: In HSE06's charge +5 and +4 the stack has rebonded well beyond the defect, and an atom over 5 Å away has moved by over 1 Å. Its energy and levels include that rearrangement. ", "HSE06": 2.27, "HISS": 2.14, "r²SCAN": 2.03}, {"member": "at a depth of 0.7 Å (O94, which was bonded to two Al and one Zn)", "note": "At mid-gap HSE06 has the charge +2 when bare, and 0 with the passivant. In HSE06's charge +5 the passivant has left the vacancy's neighbours, and bonds only to O257 and O247. The vacancy has itself moved or spread, so that charge's energies and levels include a rearrangement, which the bare defect's may lack. Bare: In HSE06 these atoms have left their sites in the clean stack, by up to 2.1 Å: in charge +2, Zn48 and Al163; in charge +1 and 0, Al163. The energies and levels of such a charge include that rearrangement. Bare: In HSE06's charge +2 the stack has rebonded well beyond the defect, and an atom over 5 Å away has moved by over 1 Å. Its energy and levels include that rearrangement. With the passivant: In HSE06 these atoms have left their sites in the clean stack, by up to 3.9 Å: in charge +5, Al157, Al163, O211, O246, O257 and O269; in charge +4 and +3, Al157, Al163, O211, O246 and O257; in charge +2, Al163, O211, O246 and O257. The energies and levels of such a charge include that rearrangement. With the passivant: In HSE06's charge +5, +4, +3 and +2 the stack has rebonded well beyond the defect, and an atom over 5 Å away has moved by over 1 Å. Its energy and levels include that rearrangement. ", "HSE06": 3.22, "HISS": 3.17, "r²SCAN": 2.24}, {"member": "at a depth of 1.9 Å (O101, which was bonded to four Al)", "note": "At mid-gap HSE06 has the charge +2 when bare, and +4 with the passivant. In HSE06's charge +4 and +2 the passivated vacancy has moved or spread, by the test that the bare one has. Such a charge's energies and levels include that rearrangement. With the passivant: In HSE06 these atoms have left their sites in the clean stack, by up to 3.6 Å: in charge +5, +4, +3 and +2, N274 and O228. The energies and levels of such a charge include that rearrangement. With the passivant: In charge −1 the atoms ended in different forms in HSE06 and r²SCAN, so part of their difference is one of structure. With the passivant: In HSE06's charge +3 the stack has rebonded well beyond the defect, and an atom over 5 Å away has moved by over 1 Å. Its energy and levels include that rearrangement. ", "HSE06": 2.97, "HISS": 2.8, "r²SCAN": 3.48}, {"member": "at a depth of 5.2 Å (O250, which was bonded to three Al)", "note": "At mid-gap HSE06 has the charge +2 when bare, and +1 with the passivant. Bare: In r²SCAN charge +2 lies 0.55 eV lower, by its relaxation alone, once the defect has moved to a site nearby, which isn't counted here. Bare: In HSE06 these atoms have left their sites in the clean stack, by up to 1.8 Å: in charge +2, Al160. The energies and levels of such a charge include that rearrangement. With the passivant: In HSE06's charge +3 and +2 the stack has rebonded well beyond the defect, and an atom over 5 Å away has moved by over 1 Å. Its energy and levels include that rearrangement. ", "HSE06": 2.73, "r²SCAN": 2.2}]}, {"quantity": "the level +5/+4 with the passivant, in eV over the valence edge of amorphous InGaZn₄O₇", "methods_and_checks": ["Plane-wave PAW DFT, with waves that fade out about a cutoff of 510 eV and end at 561, the one k-point (¼, ¼, ¼) and 0.01 eV of Gaussian smearing. The meta-GGA r²SCAN and the screened hybrid HSE06 each relaxed all the atoms, at a fixed lattice. The learned potential PET-MAD proposed the forms. Each defect is in its lowest held charge, and a group such as OH is whole unless a note says otherwise. A layer's band edges are calculated apart, in the same functional on a k-mesh, and lined up by the potential at its inner atoms. They are the bulk material's, and lack a thin layer's confinement, though a monolayer's are those of the lone sheet. A crystal's have r²SCAN's shift from spin–orbit coupling, which nothing else has, and a glass's lie in the tails of its bands. Against 10 measured activation energies of H₂'s reaction with dangling bonds and of the H's loss, with zero-point terms, HSE06 was 0.35 eV off on average (16% of their size). That missed our marks, but beat predicting no change between like cases. The others' mean misses were: HISS 0.36 eV (17%), r²SCAN 0.39 eV (18%). At the Si and Ge of a channel, its barriers counted from H₂ in the gas were on average 0.33 eV too low (21%), and its energies to free an H atom 0.48 eV too high (18%). Some of the measured barriers count from H₂ dissolved in the oxide, which could move that first error by 0.1 eV (6%) either way. Those are all in Si, SiGe, SiC or SiO₂, and no other material's, passivant's or step's energy was checked. r²SCAN's anharmonic X–H stretches were on average 2.6% from 12 measured ones, some of them on free surfaces. That failed our check, as it did no better between like cases than predicting no change. Against 10 measured levels of dangling bonds at Si and SiC under SiO₂, HSE06 was 0.58 eV off on average (28% of the gap). That failed our check, as it did no better between like cases than predicting no change. On Si its +1/0 levels were on average 0.31 eV too low (28%), and its 0/−1 levels 0.13 eV too high (12%). On SiC those of a C adatom over a second-layer C, which may not be the measured centre, were 2.01 eV too high (62%). Against 46 measured levels of main-group defects in bulk crystals, placed in the middle of such stacks' channels, HSE06 gave a value for 43, and was 0.13 eV off on average (7% of the gap). That missed our marks, but beat predicting no change between like cases. Against 24 measured levels of transition metals placed likewise, HSE06 was 0.18 eV off on average (13% of the gap). That passed our check. Against 9 measured levels in insulators, which are less surely assigned, HSE06 gave a value for 7, and was 0.54 eV off on average (8% of the insulator's calculated gap), mostly too low. That missed our marks, but beat predicting no change between like cases. Against 36 measured valence offsets at insulators, HSE06 was 0.73 eV off on average (36% of their size), mostly too low. That missed our marks, but beat predicting no change between like cases. HSE06's isotropic hyperfine couplings were a median of 22% from 9 measured ones. That missed our marks, but beat predicting no change between like cases."], "members": [{"member": "at a depth of 0.1 Å (O255, which was bonded to two Al and two Zn)", "note": "In HSE06 these two charges are never the lowest together. Bare: In r²SCAN charge +2 lies 1.39 eV lower, by its relaxation alone, once the defect has moved to a site nearby, which isn't counted here. With the passivant: In HSE06 the search found a lower electronic state for charge +3, whose energy is given without a relaxation of its own. With the passivant: In r²SCAN the search found a lower electronic state for charge +3, whose energy is given without a relaxation of its own. With the passivant: In HSE06 these atoms have left their sites in the clean stack, by up to 2.1 Å: in charge +5 and +4, N274, Ga4, Zn34 and Al144; in charge +3 and +2, Al144. The energies and levels of such a charge include that rearrangement. With the passivant: In HSE06's charge +5 and +4 the stack has rebonded well beyond the defect, and an atom over 5 Å away has moved by over 1 Å. Its energy and levels include that rearrangement. ", "HSE06": 1.34, "HISS": 1.66, "r²SCAN": 0.46}, {"member": "at a depth of 0.7 Å (O94, which was bonded to two Al and one Zn)", "note": "In HSE06's charge +5 the passivant has left the vacancy's neighbours, and bonds only to O257 and O247. The vacancy has itself moved or spread, so that charge's energies and levels include a rearrangement, which the bare defect's may lack. Bare: In HSE06 these atoms have left their sites in the clean stack, by up to 2.1 Å: in charge +2, Zn48 and Al163; in charge +1 and 0, Al163. The energies and levels of such a charge include that rearrangement. Bare: In HSE06's charge +2 the stack has rebonded well beyond the defect, and an atom over 5 Å away has moved by over 1 Å. Its energy and levels include that rearrangement. With the passivant: In HSE06 these atoms have left their sites in the clean stack, by up to 3.9 Å: in charge +5, Al157, Al163, O211, O246, O257 and O269; in charge +4 and +3, Al157, Al163, O211, O246 and O257; in charge +2, Al163, O211, O246 and O257. The energies and levels of such a charge include that rearrangement. With the passivant: In HSE06's charge +5, +4, +3 and +2 the stack has rebonded well beyond the defect, and an atom over 5 Å away has moved by over 1 Å. Its energy and levels include that rearrangement. ", "TASK": -0.01, "r²SCAN": -0.14}, {"member": "at a depth of 1.9 Å (O101, which was bonded to four Al)", "note": "In HSE06's charge +4 and +2 the passivated vacancy has moved or spread, by the test that the bare one has. Such a charge's energies and levels include that rearrangement. With the passivant: In HSE06 these atoms have left their sites in the clean stack, by up to 3.6 Å: in charge +5, +4, +3 and +2, N274 and O228. The energies and levels of such a charge include that rearrangement. With the passivant: In charge −1 the atoms ended in different forms in HSE06 and r²SCAN, so part of their difference is one of structure. With the passivant: In HSE06's charge +3 the stack has rebonded well beyond the defect, and an atom over 5 Å away has moved by over 1 Å. Its energy and levels include that rearrangement. "}]}, {"quantity": "the level +4/+3 with the passivant, in eV over the valence edge of amorphous InGaZn₄O₇", "methods_and_checks": ["Plane-wave PAW DFT, with waves that fade out about a cutoff of 510 eV and end at 561, the one k-point (¼, ¼, ¼) and 0.01 eV of Gaussian smearing. The meta-GGA r²SCAN and the screened hybrid HSE06 each relaxed all the atoms, at a fixed lattice. The learned potential PET-MAD proposed the forms. Each defect is in its lowest held charge, and a group such as OH is whole unless a note says otherwise. A layer's band edges are calculated apart, in the same functional on a k-mesh, and lined up by the potential at its inner atoms. They are the bulk material's, and lack a thin layer's confinement, though a monolayer's are those of the lone sheet. A crystal's have r²SCAN's shift from spin–orbit coupling, which nothing else has, and a glass's lie in the tails of its bands. Against 10 measured activation energies of H₂'s reaction with dangling bonds and of the H's loss, with zero-point terms, HSE06 was 0.35 eV off on average (16% of their size). That missed our marks, but beat predicting no change between like cases. The others' mean misses were: HISS 0.36 eV (17%), r²SCAN 0.39 eV (18%). At the Si and Ge of a channel, its barriers counted from H₂ in the gas were on average 0.33 eV too low (21%), and its energies to free an H atom 0.48 eV too high (18%). Some of the measured barriers count from H₂ dissolved in the oxide, which could move that first error by 0.1 eV (6%) either way. Those are all in Si, SiGe, SiC or SiO₂, and no other material's, passivant's or step's energy was checked. r²SCAN's anharmonic X–H stretches were on average 2.6% from 12 measured ones, some of them on free surfaces. That failed our check, as it did no better between like cases than predicting no change. Against 10 measured levels of dangling bonds at Si and SiC under SiO₂, HSE06 was 0.58 eV off on average (28% of the gap). That failed our check, as it did no better between like cases than predicting no change. On Si its +1/0 levels were on average 0.31 eV too low (28%), and its 0/−1 levels 0.13 eV too high (12%). On SiC those of a C adatom over a second-layer C, which may not be the measured centre, were 2.01 eV too high (62%). Against 46 measured levels of main-group defects in bulk crystals, placed in the middle of such stacks' channels, HSE06 gave a value for 43, and was 0.13 eV off on average (7% of the gap). That missed our marks, but beat predicting no change between like cases. Against 24 measured levels of transition metals placed likewise, HSE06 was 0.18 eV off on average (13% of the gap). That passed our check. Against 9 measured levels in insulators, which are less surely assigned, HSE06 gave a value for 7, and was 0.54 eV off on average (8% of the insulator's calculated gap), mostly too low. That missed our marks, but beat predicting no change between like cases. Against 36 measured valence offsets at insulators, HSE06 was 0.73 eV off on average (36% of their size), mostly too low. That missed our marks, but beat predicting no change between like cases. HSE06's isotropic hyperfine couplings were a median of 22% from 9 measured ones. That missed our marks, but beat predicting no change between like cases."], "members": [{"member": "at a depth of 0.1 Å (O255, which was bonded to two Al and two Zn)", "note": "In HSE06 these two charges are never the lowest together. Bare: In r²SCAN charge +2 lies 1.39 eV lower, by its relaxation alone, once the defect has moved to a site nearby, which isn't counted here. With the passivant: In HSE06 the search found a lower electronic state for charge +3, whose energy is given without a relaxation of its own. With the passivant: In r²SCAN the search found a lower electronic state for charge +3, whose energy is given without a relaxation of its own. With the passivant: In HSE06 these atoms have left their sites in the clean stack, by up to 2.1 Å: in charge +5 and +4, N274, Ga4, Zn34 and Al144; in charge +3 and +2, Al144. The energies and levels of such a charge include that rearrangement. With the passivant: In HSE06's charge +5 and +4 the stack has rebonded well beyond the defect, and an atom over 5 Å away has moved by over 1 Å. Its energy and levels include that rearrangement. ", "HSE06": 0.0}, {"member": "at a depth of 0.7 Å (O94, which was bonded to two Al and one Zn)", "note": "In HSE06 these two charges are never the lowest together. In HSE06's charge +5 the passivant has left the vacancy's neighbours, and bonds only to O257 and O247. The vacancy has itself moved or spread, so that charge's energies and levels include a rearrangement, which the bare defect's may lack. Bare: In HSE06 these atoms have left their sites in the clean stack, by up to 2.1 Å: in charge +2, Zn48 and Al163; in charge +1 and 0, Al163. The energies and levels of such a charge include that rearrangement. Bare: In HSE06's charge +2 the stack has rebonded well beyond the defect, and an atom over 5 Å away has moved by over 1 Å. Its energy and levels include that rearrangement. With the passivant: In HSE06 these atoms have left their sites in the clean stack, by up to 3.9 Å: in charge +5, Al157, Al163, O211, O246, O257 and O269; in charge +4 and +3, Al157, Al163, O211, O246 and O257; in charge +2, Al163, O211, O246 and O257. The energies and levels of such a charge include that rearrangement. With the passivant: In HSE06's charge +5, +4, +3 and +2 the stack has rebonded well beyond the defect, and an atom over 5 Å away has moved by over 1 Å. Its energy and levels include that rearrangement. ", "TASK": 0.05, "r²SCAN": 0.36}, {"member": "at a depth of 1.9 Å (O101, which was bonded to four Al)", "note": "In HSE06's charge +4 and +2 the passivated vacancy has moved or spread, by the test that the bare one has. Such a charge's energies and levels include that rearrangement. With the passivant: In HSE06 these atoms have left their sites in the clean stack, by up to 3.6 Å: in charge +5, +4, +3 and +2, N274 and O228. The energies and levels of such a charge include that rearrangement. With the passivant: In charge −1 the atoms ended in different forms in HSE06 and r²SCAN, so part of their difference is one of structure. With the passivant: In HSE06's charge +3 the stack has rebonded well beyond the defect, and an atom over 5 Å away has moved by over 1 Å. Its energy and levels include that rearrangement. ", "HISS": 2.09, "TASK": 0.72, "r²SCAN": 0.67}]}, {"quantity": "the level +3/+2 with the passivant, in eV over the valence edge of amorphous InGaZn₄O₇", "methods_and_checks": ["Plane-wave PAW DFT, with waves that fade out about a cutoff of 510 eV and end at 561, the one k-point (¼, ¼, ¼) and 0.01 eV of Gaussian smearing. The meta-GGA r²SCAN and the screened hybrid HSE06 each relaxed all the atoms, at a fixed lattice. The learned potential PET-MAD proposed the forms. Each defect is in its lowest held charge, and a group such as OH is whole unless a note says otherwise. A layer's band edges are calculated apart, in the same functional on a k-mesh, and lined up by the potential at its inner atoms. They are the bulk material's, and lack a thin layer's confinement, though a monolayer's are those of the lone sheet. A crystal's have r²SCAN's shift from spin–orbit coupling, which nothing else has, and a glass's lie in the tails of its bands. Against 10 measured activation energies of H₂'s reaction with dangling bonds and of the H's loss, with zero-point terms, HSE06 was 0.35 eV off on average (16% of their size). That missed our marks, but beat predicting no change between like cases. The others' mean misses were: HISS 0.36 eV (17%), r²SCAN 0.39 eV (18%). At the Si and Ge of a channel, its barriers counted from H₂ in the gas were on average 0.33 eV too low (21%), and its energies to free an H atom 0.48 eV too high (18%). Some of the measured barriers count from H₂ dissolved in the oxide, which could move that first error by 0.1 eV (6%) either way. Those are all in Si, SiGe, SiC or SiO₂, and no other material's, passivant's or step's energy was checked. r²SCAN's anharmonic X–H stretches were on average 2.6% from 12 measured ones, some of them on free surfaces. That failed our check, as it did no better between like cases than predicting no change. Against 10 measured levels of dangling bonds at Si and SiC under SiO₂, HSE06 was 0.58 eV off on average (28% of the gap). That failed our check, as it did no better between like cases than predicting no change. On Si its +1/0 levels were on average 0.31 eV too low (28%), and its 0/−1 levels 0.13 eV too high (12%). On SiC those of a C adatom over a second-layer C, which may not be the measured centre, were 2.01 eV too high (62%). Against 46 measured levels of main-group defects in bulk crystals, placed in the middle of such stacks' channels, HSE06 gave a value for 43, and was 0.13 eV off on average (7% of the gap). That missed our marks, but beat predicting no change between like cases. Against 24 measured levels of transition metals placed likewise, HSE06 was 0.18 eV off on average (13% of the gap). That passed our check. Against 9 measured levels in insulators, which are less surely assigned, HSE06 gave a value for 7, and was 0.54 eV off on average (8% of the insulator's calculated gap), mostly too low. That missed our marks, but beat predicting no change between like cases. Against 36 measured valence offsets at insulators, HSE06 was 0.73 eV off on average (36% of their size), mostly too low. That missed our marks, but beat predicting no change between like cases. HSE06's isotropic hyperfine couplings were a median of 22% from 9 measured ones. That missed our marks, but beat predicting no change between like cases."], "members": [{"member": "at a depth of 0.1 Å (O255, which was bonded to two Al and two Zn)", "note": "In HSE06 these two charges are never the lowest together. Bare: In r²SCAN charge +2 lies 1.39 eV lower, by its relaxation alone, once the defect has moved to a site nearby, which isn't counted here. With the passivant: In HSE06 the search found a lower electronic state for charge +3, whose energy is given without a relaxation of its own. With the passivant: In r²SCAN the search found a lower electronic state for charge +3, whose energy is given without a relaxation of its own. With the passivant: In HSE06 these atoms have left their sites in the clean stack, by up to 2.1 Å: in charge +5 and +4, N274, Ga4, Zn34 and Al144; in charge +3 and +2, Al144. The energies and levels of such a charge include that rearrangement. With the passivant: In HSE06's charge +5 and +4 the stack has rebonded well beyond the defect, and an atom over 5 Å away has moved by over 1 Å. Its energy and levels include that rearrangement. ", "HSE06": 0.61, "HISS": 1.03, "TASK": -0.18, "r²SCAN": -0.32}, {"member": "at a depth of 0.7 Å (O94, which was bonded to two Al and one Zn)", "note": "In HSE06 these two charges are never the lowest together. In HSE06's charge +5 the passivant has left the vacancy's neighbours, and bonds only to O257 and O247. The vacancy has itself moved or spread, so that charge's energies and levels include a rearrangement, which the bare defect's may lack. Bare: In HSE06 these atoms have left their sites in the clean stack, by up to 2.1 Å: in charge +2, Zn48 and Al163; in charge +1 and 0, Al163. The energies and levels of such a charge include that rearrangement. Bare: In HSE06's charge +2 the stack has rebonded well beyond the defect, and an atom over 5 Å away has moved by over 1 Å. Its energy and levels include that rearrangement. With the passivant: In HSE06 these atoms have left their sites in the clean stack, by up to 3.9 Å: in charge +5, Al157, Al163, O211, O246, O257 and O269; in charge +4 and +3, Al157, Al163, O211, O246 and O257; in charge +2, Al163, O211, O246 and O257. The energies and levels of such a charge include that rearrangement. With the passivant: In HSE06's charge +5, +4, +3 and +2 the stack has rebonded well beyond the defect, and an atom over 5 Å away has moved by over 1 Å. Its energy and levels include that rearrangement. ", "r²SCAN": 0.72}, {"member": "at a depth of 1.9 Å (O101, which was bonded to four Al)", "note": "In HSE06 these two charges are never the lowest together. In HSE06's charge +4 and +2 the passivated vacancy has moved or spread, by the test that the bare one has. Such a charge's energies and levels include that rearrangement. With the passivant: In HSE06 these atoms have left their sites in the clean stack, by up to 3.6 Å: in charge +5, +4, +3 and +2, N274 and O228. The energies and levels of such a charge include that rearrangement. With the passivant: In charge −1 the atoms ended in different forms in HSE06 and r²SCAN, so part of their difference is one of structure. With the passivant: In HSE06's charge +3 the stack has rebonded well beyond the defect, and an atom over 5 Å away has moved by over 1 Å. Its energy and levels include that rearrangement. ", "r²SCAN": 1.08}, {"member": "at a depth of 5.2 Å (O250, which was bonded to three Al)", "note": "In HSE06 these two charges are never the lowest together. Bare: In r²SCAN charge +2 lies 0.55 eV lower, by its relaxation alone, once the defect has moved to a site nearby, which isn't counted here. Bare: In HSE06 these atoms have left their sites in the clean stack, by up to 1.8 Å: in charge +2, Al160. The energies and levels of such a charge include that rearrangement. With the passivant: In HSE06's charge +3 and +2 the stack has rebonded well beyond the defect, and an atom over 5 Å away has moved by over 1 Å. Its energy and levels include that rearrangement. "}]}, {"quantity": "the level +2/+1 with the passivant, in eV over the valence edge of amorphous InGaZn₄O₇", "methods_and_checks": ["Plane-wave PAW DFT, with waves that fade out about a cutoff of 510 eV and end at 561, the one k-point (¼, ¼, ¼) and 0.01 eV of Gaussian smearing. The meta-GGA r²SCAN and the screened hybrid HSE06 each relaxed all the atoms, at a fixed lattice. The learned potential PET-MAD proposed the forms. Each defect is in its lowest held charge, and a group such as OH is whole unless a note says otherwise. A layer's band edges are calculated apart, in the same functional on a k-mesh, and lined up by the potential at its inner atoms. They are the bulk material's, and lack a thin layer's confinement, though a monolayer's are those of the lone sheet. A crystal's have r²SCAN's shift from spin–orbit coupling, which nothing else has, and a glass's lie in the tails of its bands. Against 10 measured activation energies of H₂'s reaction with dangling bonds and of the H's loss, with zero-point terms, HSE06 was 0.35 eV off on average (16% of their size). That missed our marks, but beat predicting no change between like cases. The others' mean misses were: HISS 0.36 eV (17%), r²SCAN 0.39 eV (18%). At the Si and Ge of a channel, its barriers counted from H₂ in the gas were on average 0.33 eV too low (21%), and its energies to free an H atom 0.48 eV too high (18%). Some of the measured barriers count from H₂ dissolved in the oxide, which could move that first error by 0.1 eV (6%) either way. Those are all in Si, SiGe, SiC or SiO₂, and no other material's, passivant's or step's energy was checked. r²SCAN's anharmonic X–H stretches were on average 2.6% from 12 measured ones, some of them on free surfaces. That failed our check, as it did no better between like cases than predicting no change. Against 10 measured levels of dangling bonds at Si and SiC under SiO₂, HSE06 was 0.58 eV off on average (28% of the gap). That failed our check, as it did no better between like cases than predicting no change. On Si its +1/0 levels were on average 0.31 eV too low (28%), and its 0/−1 levels 0.13 eV too high (12%). On SiC those of a C adatom over a second-layer C, which may not be the measured centre, were 2.01 eV too high (62%). Against 46 measured levels of main-group defects in bulk crystals, placed in the middle of such stacks' channels, HSE06 gave a value for 43, and was 0.13 eV off on average (7% of the gap). That missed our marks, but beat predicting no change between like cases. Against 24 measured levels of transition metals placed likewise, HSE06 was 0.18 eV off on average (13% of the gap). That passed our check. Against 9 measured levels in insulators, which are less surely assigned, HSE06 gave a value for 7, and was 0.54 eV off on average (8% of the insulator's calculated gap), mostly too low. That missed our marks, but beat predicting no change between like cases. Against 36 measured valence offsets at insulators, HSE06 was 0.73 eV off on average (36% of their size), mostly too low. That missed our marks, but beat predicting no change between like cases. HSE06's isotropic hyperfine couplings were a median of 22% from 9 measured ones. That missed our marks, but beat predicting no change between like cases."], "members": [{"member": "at a depth of 0.1 Å (O255, which was bonded to two Al and two Zn)", "note": "Bare: In r²SCAN charge +2 lies 1.39 eV lower, by its relaxation alone, once the defect has moved to a site nearby, which isn't counted here. With the passivant: In HSE06 the search found a lower electronic state for charge +3, whose energy is given without a relaxation of its own. With the passivant: In r²SCAN the search found a lower electronic state for charge +3, whose energy is given without a relaxation of its own. With the passivant: In HSE06 these atoms have left their sites in the clean stack, by up to 2.1 Å: in charge +5 and +4, N274, Ga4, Zn34 and Al144; in charge +3 and +2, Al144. The energies and levels of such a charge include that rearrangement. With the passivant: In HSE06's charge +5 and +4 the stack has rebonded well beyond the defect, and an atom over 5 Å away has moved by over 1 Å. Its energy and levels include that rearrangement. ", "HSE06": 1.52, "HISS": 2.11, "TASK": 0.55}, {"member": "at a depth of 0.7 Å (O94, which was bonded to two Al and one Zn)", "note": "In HSE06 these two charges are never the lowest together. In HSE06's charge +5 the passivant has left the vacancy's neighbours, and bonds only to O257 and O247. The vacancy has itself moved or spread, so that charge's energies and levels include a rearrangement, which the bare defect's may lack. Bare: In HSE06 these atoms have left their sites in the clean stack, by up to 2.1 Å: in charge +2, Zn48 and Al163; in charge +1 and 0, Al163. The energies and levels of such a charge include that rearrangement. Bare: In HSE06's charge +2 the stack has rebonded well beyond the defect, and an atom over 5 Å away has moved by over 1 Å. Its energy and levels include that rearrangement. With the passivant: In HSE06 these atoms have left their sites in the clean stack, by up to 3.9 Å: in charge +5, Al157, Al163, O211, O246, O257 and O269; in charge +4 and +3, Al157, Al163, O211, O246 and O257; in charge +2, Al163, O211, O246 and O257. The energies and levels of such a charge include that rearrangement. With the passivant: In HSE06's charge +5, +4, +3 and +2 the stack has rebonded well beyond the defect, and an atom over 5 Å away has moved by over 1 Å. Its energy and levels include that rearrangement. ", "HISS": 1.74, "TASK": -0.3, "r²SCAN": -0.06}, {"member": "at a depth of 1.9 Å (O101, which was bonded to four Al)", "note": "In HSE06 these two charges are never the lowest together. In HSE06's charge +4 and +2 the passivated vacancy has moved or spread, by the test that the bare one has. Such a charge's energies and levels include that rearrangement. With the passivant: In HSE06 these atoms have left their sites in the clean stack, by up to 3.6 Å: in charge +5, +4, +3 and +2, N274 and O228. The energies and levels of such a charge include that rearrangement. With the passivant: In charge −1 the atoms ended in different forms in HSE06 and r²SCAN, so part of their difference is one of structure. With the passivant: In HSE06's charge +3 the stack has rebonded well beyond the defect, and an atom over 5 Å away has moved by over 1 Å. Its energy and levels include that rearrangement. ", "r²SCAN": 0.63}, {"member": "at a depth of 5.2 Å (O250, which was bonded to three Al)", "note": "In HSE06 these two charges are never the lowest together. Bare: In r²SCAN charge +2 lies 0.55 eV lower, by its relaxation alone, once the defect has moved to a site nearby, which isn't counted here. Bare: In HSE06 these atoms have left their sites in the clean stack, by up to 1.8 Å: in charge +2, Al160. The energies and levels of such a charge include that rearrangement. With the passivant: In HSE06's charge +3 and +2 the stack has rebonded well beyond the defect, and an atom over 5 Å away has moved by over 1 Å. Its energy and levels include that rearrangement. ", "r²SCAN": -0.34}]}, {"quantity": "the level +1/0 with the passivant, in eV over the valence edge of amorphous InGaZn₄O₇", "methods_and_checks": ["Plane-wave PAW DFT, with waves that fade out about a cutoff of 510 eV and end at 561, the one k-point (¼, ¼, ¼) and 0.01 eV of Gaussian smearing. The meta-GGA r²SCAN and the screened hybrid HSE06 each relaxed all the atoms, at a fixed lattice. The learned potential PET-MAD proposed the forms. Each defect is in its lowest held charge, and a group such as OH is whole unless a note says otherwise. A layer's band edges are calculated apart, in the same functional on a k-mesh, and lined up by the potential at its inner atoms. They are the bulk material's, and lack a thin layer's confinement, though a monolayer's are those of the lone sheet. A crystal's have r²SCAN's shift from spin–orbit coupling, which nothing else has, and a glass's lie in the tails of its bands. Against 10 measured activation energies of H₂'s reaction with dangling bonds and of the H's loss, with zero-point terms, HSE06 was 0.35 eV off on average (16% of their size). That missed our marks, but beat predicting no change between like cases. The others' mean misses were: HISS 0.36 eV (17%), r²SCAN 0.39 eV (18%). At the Si and Ge of a channel, its barriers counted from H₂ in the gas were on average 0.33 eV too low (21%), and its energies to free an H atom 0.48 eV too high (18%). Some of the measured barriers count from H₂ dissolved in the oxide, which could move that first error by 0.1 eV (6%) either way. Those are all in Si, SiGe, SiC or SiO₂, and no other material's, passivant's or step's energy was checked. r²SCAN's anharmonic X–H stretches were on average 2.6% from 12 measured ones, some of them on free surfaces. That failed our check, as it did no better between like cases than predicting no change. Against 10 measured levels of dangling bonds at Si and SiC under SiO₂, HSE06 was 0.58 eV off on average (28% of the gap). That failed our check, as it did no better between like cases than predicting no change. On Si its +1/0 levels were on average 0.31 eV too low (28%), and its 0/−1 levels 0.13 eV too high (12%). On SiC those of a C adatom over a second-layer C, which may not be the measured centre, were 2.01 eV too high (62%). Against 46 measured levels of main-group defects in bulk crystals, placed in the middle of such stacks' channels, HSE06 gave a value for 43, and was 0.13 eV off on average (7% of the gap). That missed our marks, but beat predicting no change between like cases. Against 24 measured levels of transition metals placed likewise, HSE06 was 0.18 eV off on average (13% of the gap). That passed our check. Against 9 measured levels in insulators, which are less surely assigned, HSE06 gave a value for 7, and was 0.54 eV off on average (8% of the insulator's calculated gap), mostly too low. That missed our marks, but beat predicting no change between like cases. Against 36 measured valence offsets at insulators, HSE06 was 0.73 eV off on average (36% of their size), mostly too low. That missed our marks, but beat predicting no change between like cases. HSE06's isotropic hyperfine couplings were a median of 22% from 9 measured ones. That missed our marks, but beat predicting no change between like cases."], "members": [{"member": "at a depth of 0.1 Å (O255, which was bonded to two Al and two Zn)", "note": "In HSE06 these two charges are never the lowest together. Bare: In r²SCAN charge +2 lies 1.39 eV lower, by its relaxation alone, once the defect has moved to a site nearby, which isn't counted here. With the passivant: In HSE06 the search found a lower electronic state for charge +3, whose energy is given without a relaxation of its own. With the passivant: In r²SCAN the search found a lower electronic state for charge +3, whose energy is given without a relaxation of its own. With the passivant: In HSE06 these atoms have left their sites in the clean stack, by up to 2.1 Å: in charge +5 and +4, N274, Ga4, Zn34 and Al144; in charge +3 and +2, Al144. The energies and levels of such a charge include that rearrangement. With the passivant: In HSE06's charge +5 and +4 the stack has rebonded well beyond the defect, and an atom over 5 Å away has moved by over 1 Å. Its energy and levels include that rearrangement. ", "HSE06": 1.82, "TASK": 0.83}, {"member": "at a depth of 0.7 Å (O94, which was bonded to two Al and one Zn)", "note": "In HSE06 these two charges are never the lowest together. In HSE06's charge +5 the passivant has left the vacancy's neighbours, and bonds only to O257 and O247. The vacancy has itself moved or spread, so that charge's energies and levels include a rearrangement, which the bare defect's may lack. Bare: In HSE06 these atoms have left their sites in the clean stack, by up to 2.1 Å: in charge +2, Zn48 and Al163; in charge +1 and 0, Al163. The energies and levels of such a charge include that rearrangement. Bare: In HSE06's charge +2 the stack has rebonded well beyond the defect, and an atom over 5 Å away has moved by over 1 Å. Its energy and levels include that rearrangement. With the passivant: In HSE06 these atoms have left their sites in the clean stack, by up to 3.9 Å: in charge +5, Al157, Al163, O211, O246, O257 and O269; in charge +4 and +3, Al157, Al163, O211, O246 and O257; in charge +2, Al163, O211, O246 and O257. The energies and levels of such a charge include that rearrangement. With the passivant: In HSE06's charge +5, +4, +3 and +2 the stack has rebonded well beyond the defect, and an atom over 5 Å away has moved by over 1 Å. Its energy and levels include that rearrangement. ", "HSE06": 0.39, "TASK": -0.69}, {"member": "at a depth of 1.9 Å (O101, which was bonded to four Al)", "note": "In HSE06 these two charges are never the lowest together. In HSE06's charge +4 and +2 the passivated vacancy has moved or spread, by the test that the bare one has. Such a charge's energies and levels include that rearrangement. With the passivant: In HSE06 these atoms have left their sites in the clean stack, by up to 3.6 Å: in charge +5, +4, +3 and +2, N274 and O228. The energies and levels of such a charge include that rearrangement. With the passivant: In charge −1 the atoms ended in different forms in HSE06 and r²SCAN, so part of their difference is one of structure. With the passivant: In HSE06's charge +3 the stack has rebonded well beyond the defect, and an atom over 5 Å away has moved by over 1 Å. Its energy and levels include that rearrangement. ", "HSE06": 1.69, "TASK": 0.67, "r²SCAN": 0.67}, {"member": "at a depth of 5.2 Å (O250, which was bonded to three Al)", "note": "In HSE06 these two charges are never the lowest together. Bare: In r²SCAN charge +2 lies 0.55 eV lower, by its relaxation alone, once the defect has moved to a site nearby, which isn't counted here. Bare: In HSE06 these atoms have left their sites in the clean stack, by up to 1.8 Å: in charge +2, Al160. The energies and levels of such a charge include that rearrangement. With the passivant: In HSE06's charge +3 and +2 the stack has rebonded well beyond the defect, and an atom over 5 Å away has moved by over 1 Å. Its energy and levels include that rearrangement. ", "HSE06": 2.11, "HISS": 2.63, "TASK": 0.94, "r²SCAN": 1.05}]}, {"quantity": "the level +1/−1 with the passivant, in eV over the valence edge of amorphous InGaZn₄O₇", "methods_and_checks": ["Plane-wave PAW DFT, with waves that fade out about a cutoff of 510 eV and end at 561, the one k-point (¼, ¼, ¼) and 0.01 eV of Gaussian smearing. The meta-GGA r²SCAN and the screened hybrid HSE06 each relaxed all the atoms, at a fixed lattice. The learned potential PET-MAD proposed the forms. Each defect is in its lowest held charge, and a group such as OH is whole unless a note says otherwise. A layer's band edges are calculated apart, in the same functional on a k-mesh, and lined up by the potential at its inner atoms. They are the bulk material's, and lack a thin layer's confinement, though a monolayer's are those of the lone sheet. A crystal's have r²SCAN's shift from spin–orbit coupling, which nothing else has, and a glass's lie in the tails of its bands. Against 10 measured activation energies of H₂'s reaction with dangling bonds and of the H's loss, with zero-point terms, HSE06 was 0.35 eV off on average (16% of their size). That missed our marks, but beat predicting no change between like cases. The others' mean misses were: HISS 0.36 eV (17%), r²SCAN 0.39 eV (18%). At the Si and Ge of a channel, its barriers counted from H₂ in the gas were on average 0.33 eV too low (21%), and its energies to free an H atom 0.48 eV too high (18%). Some of the measured barriers count from H₂ dissolved in the oxide, which could move that first error by 0.1 eV (6%) either way. Those are all in Si, SiGe, SiC or SiO₂, and no other material's, passivant's or step's energy was checked. r²SCAN's anharmonic X–H stretches were on average 2.6% from 12 measured ones, some of them on free surfaces. That failed our check, as it did no better between like cases than predicting no change. Against 10 measured levels of dangling bonds at Si and SiC under SiO₂, HSE06 was 0.58 eV off on average (28% of the gap). That failed our check, as it did no better between like cases than predicting no change. On Si its +1/0 levels were on average 0.31 eV too low (28%), and its 0/−1 levels 0.13 eV too high (12%). On SiC those of a C adatom over a second-layer C, which may not be the measured centre, were 2.01 eV too high (62%). Against 46 measured levels of main-group defects in bulk crystals, placed in the middle of such stacks' channels, HSE06 gave a value for 43, and was 0.13 eV off on average (7% of the gap). That missed our marks, but beat predicting no change between like cases. Against 24 measured levels of transition metals placed likewise, HSE06 was 0.18 eV off on average (13% of the gap). That passed our check. Against 9 measured levels in insulators, which are less surely assigned, HSE06 gave a value for 7, and was 0.54 eV off on average (8% of the insulator's calculated gap), mostly too low. That missed our marks, but beat predicting no change between like cases. Against 36 measured valence offsets at insulators, HSE06 was 0.73 eV off on average (36% of their size), mostly too low. That missed our marks, but beat predicting no change between like cases. HSE06's isotropic hyperfine couplings were a median of 22% from 9 measured ones. That missed our marks, but beat predicting no change between like cases."], "members": [{"member": "at a depth of 0.1 Å (O255, which was bonded to two Al and two Zn)", "note": "Bare: In r²SCAN charge +2 lies 1.39 eV lower, by its relaxation alone, once the defect has moved to a site nearby, which isn't counted here. With the passivant: In HSE06 the search found a lower electronic state for charge +3, whose energy is given without a relaxation of its own. With the passivant: In r²SCAN the search found a lower electronic state for charge +3, whose energy is given without a relaxation of its own. With the passivant: In HSE06 these atoms have left their sites in the clean stack, by up to 2.1 Å: in charge +5 and +4, N274, Ga4, Zn34 and Al144; in charge +3 and +2, Al144. The energies and levels of such a charge include that rearrangement. With the passivant: In HSE06's charge +5 and +4 the stack has rebonded well beyond the defect, and an atom over 5 Å away has moved by over 1 Å. Its energy and levels include that rearrangement. ", "HSE06": 1.64, "TASK": 0.68, "r²SCAN": 0.71}, {"member": "at a depth of 5.2 Å (O250, which was bonded to three Al)", "note": "Bare: In r²SCAN charge +2 lies 0.55 eV lower, by its relaxation alone, once the defect has moved to a site nearby, which isn't counted here. Bare: In HSE06 these atoms have left their sites in the clean stack, by up to 1.8 Å: in charge +2, Al160. The energies and levels of such a charge include that rearrangement. With the passivant: In HSE06's charge +3 and +2 the stack has rebonded well beyond the defect, and an atom over 5 Å away has moved by over 1 Å. Its energy and levels include that rearrangement. ", "HSE06": 2.07, "HISS": 2.63, "TASK": 1.07, "r²SCAN": 1.16}]}, {"quantity": "the level 0/−1 with the passivant, in eV over the valence edge of amorphous InGaZn₄O₇", "methods_and_checks": ["Plane-wave PAW DFT, with waves that fade out about a cutoff of 510 eV and end at 561, the one k-point (¼, ¼, ¼) and 0.01 eV of Gaussian smearing. The meta-GGA r²SCAN and the screened hybrid HSE06 each relaxed all the atoms, at a fixed lattice. The learned potential PET-MAD proposed the forms. Each defect is in its lowest held charge, and a group such as OH is whole unless a note says otherwise. A layer's band edges are calculated apart, in the same functional on a k-mesh, and lined up by the potential at its inner atoms. They are the bulk material's, and lack a thin layer's confinement, though a monolayer's are those of the lone sheet. A crystal's have r²SCAN's shift from spin–orbit coupling, which nothing else has, and a glass's lie in the tails of its bands. Against 10 measured activation energies of H₂'s reaction with dangling bonds and of the H's loss, with zero-point terms, HSE06 was 0.35 eV off on average (16% of their size). That missed our marks, but beat predicting no change between like cases. The others' mean misses were: HISS 0.36 eV (17%), r²SCAN 0.39 eV (18%). At the Si and Ge of a channel, its barriers counted from H₂ in the gas were on average 0.33 eV too low (21%), and its energies to free an H atom 0.48 eV too high (18%). Some of the measured barriers count from H₂ dissolved in the oxide, which could move that first error by 0.1 eV (6%) either way. Those are all in Si, SiGe, SiC or SiO₂, and no other material's, passivant's or step's energy was checked. r²SCAN's anharmonic X–H stretches were on average 2.6% from 12 measured ones, some of them on free surfaces. That failed our check, as it did no better between like cases than predicting no change. Against 10 measured levels of dangling bonds at Si and SiC under SiO₂, HSE06 was 0.58 eV off on average (28% of the gap). That failed our check, as it did no better between like cases than predicting no change. On Si its +1/0 levels were on average 0.31 eV too low (28%), and its 0/−1 levels 0.13 eV too high (12%). On SiC those of a C adatom over a second-layer C, which may not be the measured centre, were 2.01 eV too high (62%). Against 46 measured levels of main-group defects in bulk crystals, placed in the middle of such stacks' channels, HSE06 gave a value for 43, and was 0.13 eV off on average (7% of the gap). That missed our marks, but beat predicting no change between like cases. Against 24 measured levels of transition metals placed likewise, HSE06 was 0.18 eV off on average (13% of the gap). That passed our check. Against 9 measured levels in insulators, which are less surely assigned, HSE06 gave a value for 7, and was 0.54 eV off on average (8% of the insulator's calculated gap), mostly too low. That missed our marks, but beat predicting no change between like cases. Against 36 measured valence offsets at insulators, HSE06 was 0.73 eV off on average (36% of their size), mostly too low. That missed our marks, but beat predicting no change between like cases. HSE06's isotropic hyperfine couplings were a median of 22% from 9 measured ones. That missed our marks, but beat predicting no change between like cases."], "members": [{"member": "at a depth of 0.1 Å (O255, which was bonded to two Al and two Zn)", "note": "In HSE06 these two charges are never the lowest together. Bare: In r²SCAN charge +2 lies 1.39 eV lower, by its relaxation alone, once the defect has moved to a site nearby, which isn't counted here. With the passivant: In HSE06 the search found a lower electronic state for charge +3, whose energy is given without a relaxation of its own. With the passivant: In r²SCAN the search found a lower electronic state for charge +3, whose energy is given without a relaxation of its own. With the passivant: In HSE06 these atoms have left their sites in the clean stack, by up to 2.1 Å: in charge +5 and +4, N274, Ga4, Zn34 and Al144; in charge +3 and +2, Al144. The energies and levels of such a charge include that rearrangement. With the passivant: In HSE06's charge +5 and +4 the stack has rebonded well beyond the defect, and an atom over 5 Å away has moved by over 1 Å. Its energy and levels include that rearrangement. ", "HSE06": 1.46, "r²SCAN": 0.67}, {"member": "at a depth of 0.7 Å (O94, which was bonded to two Al and one Zn)", "note": "In HSE06's charge +5 the passivant has left the vacancy's neighbours, and bonds only to O257 and O247. The vacancy has itself moved or spread, so that charge's energies and levels include a rearrangement, which the bare defect's may lack. Bare: In HSE06 these atoms have left their sites in the clean stack, by up to 2.1 Å: in charge +2, Zn48 and Al163; in charge +1 and 0, Al163. The energies and levels of such a charge include that rearrangement. Bare: In HSE06's charge +2 the stack has rebonded well beyond the defect, and an atom over 5 Å away has moved by over 1 Å. Its energy and levels include that rearrangement. With the passivant: In HSE06 these atoms have left their sites in the clean stack, by up to 3.9 Å: in charge +5, Al157, Al163, O211, O246, O257 and O269; in charge +4 and +3, Al157, Al163, O211, O246 and O257; in charge +2, Al163, O211, O246 and O257. The energies and levels of such a charge include that rearrangement. With the passivant: In HSE06's charge +5, +4, +3 and +2 the stack has rebonded well beyond the defect, and an atom over 5 Å away has moved by over 1 Å. Its energy and levels include that rearrangement. ", "HSE06": 2.25, "HISS": 2.93, "TASK": 1.34}, {"member": "at a depth of 1.9 Å (O101, which was bonded to four Al)", "note": "In HSE06's charge +4 and +2 the passivated vacancy has moved or spread, by the test that the bare one has. Such a charge's energies and levels include that rearrangement. With the passivant: In HSE06 these atoms have left their sites in the clean stack, by up to 3.6 Å: in charge +5, +4, +3 and +2, N274 and O228. The energies and levels of such a charge include that rearrangement. With the passivant: In charge −1 the atoms ended in different forms in HSE06 and r²SCAN, so part of their difference is one of structure. With the passivant: In HSE06's charge +3 the stack has rebonded well beyond the defect, and an atom over 5 Å away has moved by over 1 Å. Its energy and levels include that rearrangement. ", "HSE06": 1.98, "HISS": 2.41, "TASK": 1.54, "r²SCAN": 1.29}, {"member": "at a depth of 5.2 Å (O250, which was bonded to three Al)", "note": "In HSE06 these two charges are never the lowest together. Bare: In r²SCAN charge +2 lies 0.55 eV lower, by its relaxation alone, once the defect has moved to a site nearby, which isn't counted here. Bare: In HSE06 these atoms have left their sites in the clean stack, by up to 1.8 Å: in charge +2, Al160. The energies and levels of such a charge include that rearrangement. With the passivant: In HSE06's charge +3 and +2 the stack has rebonded well beyond the defect, and an atom over 5 Å away has moved by over 1 Å. Its energy and levels include that rearrangement. ", "HSE06": 2.04, "HISS": 2.64, "TASK": 1.2}]}]}